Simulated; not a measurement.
{"formula": "BaAgSeF", "space_group": "P4/nmm", "property": "core-level binding energy in X-ray photoemission", "of": {"line": "Ag 3d5/2"}, "method": {"name": "HSE06 without the valence electrons' spin–orbit coupling, with a core electron taken out of one atom in a supercell of 64 atoms, and the valence electrons relaxed (ΔSCF)", "program": "dft", "known_error": "In our tests without moments, this calculation in HSE06 put 15 measured lines of elements past Ti too low by 0.4 to 2.8 eV, so only differences between one element's crystals should be set against measurements."}, "notes": ["The hole leaves the supercell charged. The DFT code adds 0.36 eV for its periodic images, with the electrons' permittivity of 4.3 to 5.5 that it gives in r²SCAN.", "Counted from the valence band's top, an energy tells as much of that top as of the atom's charge, and a spectrum that is counted from the Fermi level would lie higher.", "The energies are the calculation's own, with no measured line to set their scale. In the supercell, the DFT code's search for a lower state of the electrons was off. Satellites, vibrations and surfaces are left out.", "The remaining notes are on the crystal's structure and ground state.", "r²SCAN puts Cu's and Ag's filled d levels too high, so such a compound's gap is typically 0.6 to 1.1 eV too narrow, and can close."], "structure": {"origin_choice": 2, "cell": {"a": 4.354, "c": 9.489}, "sites": [["Ag", "2a", 0.75, 0.25, 0], ["Ba", "2c", 0.25, 0.25, 0.3411], ["Se", "2c", 0.25, 0.25, 0.8185], ["F", "2b", 0.75, 0.25, 0.5]], "relaxed_in": "r²SCAN", "starting_structure": "a calculated one from the Materials Project"}, "values": {"binding_energy_from_the_valence_band_top_eV": 365.45, "counted_from": "the valence band's top"}, "ground_state": {"method": "r²SCAN", "program": "dft", "energy_above_hull_meV_per_atom": 0, "magnetic_order": "none"}, "notes_on_the_results": {"notes": ["The same calculation in plain r²SCAN gives 368.05 eV. Part of that difference is the core's own, and alike in all of the element's crystals."]}, "run_times": {"this_property": ["HSE06 single point (8 atoms, 64 k-points): 11 s on 16 vCPUs (AMD EPYC).", "r²SCAN DFPT permittivity and Born charges with their ground state (8 atoms, 100 k-points, further k-points of its own for the field's response): 16 s on 16 vCPUs (AMD EPYC).", "pydefect, image-charge correction: 1 s on 4 vCPUs (Intel Xeon).", "HSE06 ΔSCF core-level binding energy from a ground state and a spin-polarised core-hole run (64 atoms, 2×2×2 k-mesh): 35 min on 32 vCPUs (Intel Xeon).", "r²SCAN single point (8 atoms, 64 k-points): 4 s on 4 vCPUs (AMD EPYC).", "r²SCAN ΔSCF core-level binding energy from a ground state and a spin-polarised core-hole run (64 atoms, 2×2×2 k-mesh): 88 s on 16 vCPUs (Intel Xeon).", "Together these used 19 vCPU-hours."]}}